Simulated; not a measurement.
{"material": "amorphous Sc₀.₉Si₀.₁O₁.₅₅ on Ge", "family": "amorphous insulators on silicon, germanium and other cubic channels", "design": {"channel": "Ge", "host": "Sc", "guest": "Si", "share": 0.1, "nitrogen": 0}, "what": "one cell of amorphous Sc₀.₉Si₀.₁O₁.₅₅", "formula": "Sc38O65Si4", "method": "Quenched from the melt with the learned potential PET-MAD, which also gave the vibrations, and relaxed with its cell in r²SCAN (our DFT code). The gap with vibrations is from one snapshot, so its difference from the gap at rest is noisy. A gap is at Γ. It passes over one filled level for every 20 anions, and up to as many empty ones that are spread over fewer than ten atoms. Our DFT code is version 0.2.0, and VASP is version 6.6.1, in our patched build r10. PET-MAD gives forces in two ways, as the gradient of its energy and by a quicker direct prediction, which needn't agree with it. This cell was quenched with the gradient, and the glasses in the method's own check against measurements with the direct forces. The optical permittivity is from r²SCAN in VASP.", "check_against_measurements": {"summary": "This method failed its check, against internal photoemission from one group on 12 channels and photoemission from seven groups on silicon. Between channels, a change in the insulator's conduction edge over the channel's valence edge was 0.68 eV off (root mean square), where 0.5 was allowed and predicting no change gives 0.70. A change of insulator was 0.69 eV off for electrons, against 0.64, and 0.87 for holes, against 0.92. Without silica, both were about twice as far off as predicting no change. Against internal photoemission, the conduction edges of insulators other than silica lay 0.5 eV too low on silicon, on average, and 0.5 eV too high on germanium. Barriers for holes were 0.7 eV too high on average, and Al₂O₃'s and HfO₂'s on silicon 0.9 to 2.3 eV too high. Nine of the alloy channels weren't compared, SiGe among them. The channel's gap, which the barrier for electrons subtracts, is unchecked, as are the density, the permittivity and the bonds.", "properties": {}}, "caveats": ["By our own rule, a cell is partly crystallised if its cations' strongest Bragg peak is over half a perfect crystal's. Glassy ones have 0.15 to 0.4 of it, and some lie between.", "The hybrid's gaps of these glasses can miss those of real films by about 2 eV either way. Silica's is 9.9 eV against a measured 8.9 (Afanas'ev and Stesmans, 2000)."], "quench_ps": 13.8, "partly_crystallised": false, "density_g_cm3": 3.588, "optical_permittivity_zz": 3.931, "gap_ev": {"r2scan": 4.375, "hse06": 5.611, "dielectric_dependent_pbe0": 6.422, "dielectric_dependent_pbe0_with_vibrations": 6.193}, "cations": {"Sc": {"anions_around": 5.868, "median_bond_angstrom": 2.108}, "Si": {"anions_around": 4.0, "median_bond_angstrom": 1.636}}, "largest_force_left_ev_angstrom": 0.044, "structure_from_learned_potential": {"lattice_angstrom": [[10.999, 0.0, 0.0], [0.0, 10.999, 0.0], [0.0, 0.0, 10.999]], "sites_fractional": [["Sc", 0.659, 0.4222, 0.8748], ["Sc", 0.6974, 0.945, 0.8423], ["Sc", 0.3753, 0.2811, 0.9772], ["O", 0.949, 0.2763, 0.0943], ["Sc", 0.4841, 0.7963, 0.2133], ["O", 0.153, 0.9984, 0.8641], ["Sc", 0.5861, 0.4895, 0.2292], ["Sc", 0.2766, 0.5392, 0.5631], ["O", 0.0885, 0.8861, 0.344], ["O", 0.5363, 0.0361, 0.8725], ["O", 0.0439, 0.8562, 0.6382], ["Sc", 0.3333, 0.5873, 0.1234], ["Si", 0.7771, 0.3544, 0.3706], ["O", 0.5407, 0.9281, 0.4852], ["O", 0.8486, 0.5864, 0.6564], ["O", 0.9514, 0.6772, 0.3815], ["O", 0.8513, 0.8863, 0.9371], ["O", 0.637, 0.3944, 0.4061], ["Sc", 0.2264, 0.7523, 0.352], ["Sc", 0.9399, 0.6894, 0.9813], ["Sc", 0.5611, 0.411, 0.5815], ["Sc", 0.7185, 0.9452, 0.5617], ["O", 0.9464, 0.0316, 0.1933], ["O", 0.1921, 0.5787, 0.29], ["Sc", 0.7019, 0.6804, 0.7355], ["O", 0.8147, 0.3177, 0.8922], ["O", 0.1737, 0.0337, 0.1752], ["Sc", 0.322, 0.1637, 0.5567], ["Sc", 0.1648, 0.7375, 0.7109], ["O", 0.4282, 0.144, 0.3987], ["O", 0.4513, 0.5432, 0.5143], ["Sc", 0.8293, 0.2339, 0.7141], ["O", 0.312, 0.1817, 0.8395], ["O", 0.1229, 0.3346, 0.895], ["O", 0.2281, 0.3707, 0.4965], ["O", 0.0274, 0.1424, 0.3907], ["Sc", 0.4392, 0.6866, 0.7963], ["O", 0.8853, 0.98, 0.5055], ["Sc", 0.2532, 0.4033, 0.3181], ["Sc", 0.3788, 0.8796, 0.5737], ["O", 0.78, 0.2437, 0.2688], ["O", 0.4081, 0.7748, 0.3831], ["O", 0.5982, 0.7748, 0.8642], ["O", 0.8188, 0.7225, 0.1251], ["Sc", 0.8406, 0.0756, 0.3556], ["Sc", 0.9188, 0.7332, 0.5507], ["O", 0.95, 0.1109, 0.7809], ["O", 0.0097, 0.5402, 0.8364], ["O", 0.0568, 0.3738, 0.3223], ["O", 0.6728, 0.3253, 0.7015], ["Sc", 0.1995, 0.5133, 0.8919], ["Si", 0.0646, 0.9396, 0.2083], ["O", 0.0708, 0.5897, 0.6123], ["O", 0.2477, 0.7236, 0.5382], ["O", 0.7357, 0.7469, 0.5004], ["O", 0.664, 0.414, 0.0776], ["O", 0.2865, 0.5703, 0.7406], ["O", 0.4465, 0.2848, 0.6197], ["O", 0.4127, 0.046, 0.6639], ["Si", 0.5378, 0.0425, 0.3895], ["Sc", 0.9689, 0.3948, 0.9623], ["O", 0.1372, 0.1641, 0.6108], ["O", 0.5289, 0.2994, 0.8904], ["Sc", 0.9855, 0.9303, 0.8108], ["Sc", 0.7863, 0.7284, 0.3125], ["Sc", 0.7657, 0.2554, 0.0836], ["O", 0.8525, 0.2974, 0.4855], ["O", 0.9751, 0.3681, 0.6713], ["O", 0.3077, 0.4432, 0.0139], ["O", 0.8222, 0.4794, 0.3008], ["O", 0.7883, 0.8475, 0.71], ["O", 0.0706, 0.77, 0.8723], ["Sc", 0.5399, 0.181, 0.7448], ["Sc", 0.0788, 0.0007, 0.507], ["Sc", 0.2159, 0.8331, 0.0084], ["Sc", 0.8007, 0.9258, 0.1132], ["O", 0.5082, 0.6333, 0.096], ["O", 0.5715, 0.5441, 0.7575], ["O", 0.7149, 0.0823, 0.0518], ["O", 0.67, 0.0944, 0.4252], ["O", 0.0543, 0.8309, 0.1095], ["O", 0.3679, 0.9366, 0.0113], ["O", 0.6202, 0.8614, 0.0908], ["O", 0.2835, 0.6702, 0.9561], ["O", 0.2368, 0.2543, 0.221], ["Sc", 0.5462, 0.697, 0.4722], ["Sc", 0.0605, 0.2064, 0.2174], ["Sc", 0.0447, 0.2967, 0.4981], ["Sc", 0.1259, 0.1758, 0.801], ["O", 0.4117, 0.4627, 0.2448], ["O", 0.3012, 0.7694, 0.1776], ["O", 0.499, 0.9868, 0.2542], ["O", 0.5184, 0.7533, 0.6438], ["O", 0.7753, 0.6081, 0.9018], ["O", 0.3189, 0.8303, 0.7545], ["Sc", 0.9977, 0.536, 0.2621], ["Sc", 0.5339, 0.0252, 0.0547], ["O", 0.7749, 0.9073, 0.2945], ["O", 0.2593, 0.9892, 0.4869], ["Sc", 0.6616, 0.6955, 0.0204], ["Si", 0.9726, 0.514, 0.6948], ["Sc", 0.3353, 0.1045, 0.2333], ["Sc", 0.3474, 0.0007, 0.8382], ["O", 0.4389, 0.1722, 0.1055], ["O", 0.702, 0.0785, 0.703], ["O", 0.0149, 0.5442, 0.0741], ["O", 0.612, 0.6665, 0.2978]]}, "structure_after_r2scan": {"lattice_angstrom": [[11.021, 0.096, -0.127], [0.096, 10.749, -0.396], [-0.127, -0.396, 11.193]], "sites_fractional": [["Sc", 0.661, 0.411, 0.8633], ["Sc", 0.6842, 0.918, 0.8596], ["Sc", 0.3699, 0.295, 0.9969], ["O", 0.9132, 0.3439, 0.1278], ["Sc", 0.4811, 0.802, 0.2549], ["O", 0.166, 0.9518, 0.8401], ["Sc", 0.5796, 0.5158, 0.2016], ["Sc", 0.2575, 0.5105, 0.5823], ["O", 0.0707, 0.9031, 0.3518], ["O", 0.5329, 0.032, 0.8845], ["O", 0.0309, 0.8422, 0.6282], ["Sc", 0.3189, 0.6055, 0.1272], ["Si", 0.7604, 0.41, 0.3597], ["O", 0.5614, 0.9525, 0.4711], ["O", 0.8745, 0.5596, 0.6593], ["O", 0.001, 0.6777, 0.3605], ["O", 0.858, 0.8869, 0.9469], ["O", 0.6571, 0.4676, 0.4558], ["Sc", 0.2044, 0.7593, 0.3749], ["Sc", 0.9364, 0.7075, 0.9924], ["Sc", 0.5661, 0.3953, 0.5953], ["Sc", 0.7258, 0.908, 0.5729], ["O", 0.9424, 0.0672, 0.2031], ["O", 0.1954, 0.5746, 0.2626], ["Sc", 0.7378, 0.6598, 0.7368], ["O", 0.8052, 0.3078, 0.9072], ["O", 0.1675, 0.0391, 0.1842], ["Sc", 0.3159, 0.1794, 0.5597], ["Sc", 0.186, 0.7726, 0.7152], ["O", 0.406, 0.1334, 0.3959], ["O", 0.4373, 0.5457, 0.5651], ["Sc", 0.8215, 0.1675, 0.6925], ["O", 0.3026, 0.1727, 0.8697], ["O", 0.074, 0.2383, 0.9771], ["O", 0.2435, 0.344, 0.4718], ["O", 0.0292, 0.1342, 0.4165], ["Sc", 0.4638, 0.6642, 0.7354], ["O", 0.8527, 0.0407, 0.5435], ["Sc", 0.2617, 0.4013, 0.3001], ["Sc", 0.4125, 0.8887, 0.565], ["O", 0.6781, 0.3585, 0.244], ["O", 0.4091, 0.7493, 0.4116], ["O", 0.5969, 0.7456, 0.8512], ["O", 0.8137, 0.7248, 0.1282], ["Sc", 0.837, 0.1022, 0.3761], ["Sc", 0.9753, 0.6747, 0.5349], ["O", 0.9521, 0.08, 0.783], ["O", 0.0422, 0.4465, 0.8077], ["O", 0.0738, 0.3679, 0.2982], ["O", 0.6701, 0.2882, 0.6981], ["Sc", 0.1742, 0.5664, 0.8981], ["Si", 0.0506, 0.9624, 0.2259], ["O", 0.0653, 0.4821, 0.5744], ["O", 0.1891, 0.6758, 0.5392], ["O", 0.8035, 0.7462, 0.4993], ["O", 0.6526, 0.4814, 0.0403], ["O", 0.2754, 0.5937, 0.7499], ["O", 0.4317, 0.2933, 0.6422], ["O", 0.409, 0.0529, 0.6668], ["Si", 0.5414, 0.0646, 0.3807], ["Sc", 0.9623, 0.3832, 0.9611], ["O", 0.1542, 0.1488, 0.6352], ["O", 0.5269, 0.3012, 0.8997], ["Sc", 0.9641, 0.8975, 0.8006], ["Sc", 0.8111, 0.7332, 0.3181], ["Sc", 0.7428, 0.2896, 0.0834], ["O", 0.8526, 0.3043, 0.4042], ["O", 0.9307, 0.3085, 0.6377], ["O", 0.2875, 0.4637, 0.9965], ["O", 0.8337, 0.5273, 0.3142], ["O", 0.7966, 0.8342, 0.7286], ["O", 0.0539, 0.7241, 0.8429], ["Sc", 0.5346, 0.1702, 0.7541], ["Sc", 0.0738, 0.0017, 0.5292], ["Sc", 0.2206, 0.8707, 0.0589], ["Sc", 0.8048, 0.9372, 0.1214], ["O", 0.4964, 0.6678, 0.1139], ["O", 0.6014, 0.5257, 0.7343], ["O", 0.7224, 0.1065, 0.0817], ["O", 0.6557, 0.152, 0.3921], ["O", 0.0371, 0.8514, 0.1175], ["O", 0.3606, 0.9809, 0.0397], ["O", 0.6407, 0.8769, 0.0508], ["O", 0.258, 0.7071, 0.987], ["O", 0.2465, 0.2641, 0.1703], ["Sc", 0.5531, 0.6447, 0.4684], ["Sc", 0.0623, 0.222, 0.1567], ["Sc", 0.0395, 0.3072, 0.4654], ["Sc", 0.1238, 0.1422, 0.8178], ["O", 0.414, 0.4752, 0.235], ["O", 0.296, 0.7991, 0.2131], ["O", 0.51, 0.9916, 0.2467], ["O", 0.5733, 0.7571, 0.6151], ["O", 0.7974, 0.6112, 0.8989], ["O", 0.3617, 0.8245, 0.7294], ["Sc", 0.007, 0.5261, 0.2325], ["Sc", 0.5492, 0.0431, 0.0651], ["O", 0.7906, 0.9218, 0.3032], ["O", 0.2444, 0.9238, 0.5076], ["Sc", 0.6582, 0.6862, 0.0165], ["Si", 0.972, 0.4478, 0.6791], ["Sc", 0.3424, 0.1086, 0.2061], ["Sc", 0.3558, 0.9922, 0.8458], ["O", 0.4652, 0.2017, 0.1209], ["O", 0.6832, 0.0423, 0.7168], ["O", 0.0301, 0.5527, 0.0448], ["O", 0.624, 0.6818, 0.3085]]}, "run_times": ["r²SCAN and HSE06 on the channel's crystal in our DFT code (8 atoms): 44 s on 16 vCPUs (Intel Xeon).", "melt and quench of the insulator on the channel with PET-MAD, 10 runs (234 atoms): 520 to 1,463 s each on 16 vCPUs (AMD EPYC, Intel Xeon).", "r²SCAN relaxation of the stack in our DFT code, 10 runs (234 atoms): 180 to 473 s each on 16 vCPUs (AMD EPYC, Intel Xeon).", "melt, quench and vibrations of the glass with PET-MAD, on its energy's gradient, 6 runs (107 atoms): 3,267 to 3,553 s each on 4 vCPUs (AMD EPYC).", "r²SCAN relaxation of the glass in our DFT code, 6 runs (107 atoms): 120 to 359 s each on 16 vCPUs (AMD EPYC, Intel Xeon).", "levels of the glass in our DFT code, once with HSE06 and twice with dielectric-dependent PBE0, 6 runs (107 atoms): 250 to 1,252 s each on 16 vCPUs (AMD EPYC, Intel Xeon)."]}